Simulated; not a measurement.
{"material": "amorphous SiO₂/largely crystalline HfO₂ with an oxide layer of 75% Sn and 25% Ti", "family": "dipole layers between amorphous silica and largely crystalline hafnia", "design": {"dopant": "Ti", "codopant": "Sn", "share": 75}, "added_cations_1e14_per_cm2": {"Sn": 5.44, "Ti": 1.81}, "method": "Learned potentials made this structure. NEP89 quenched the two films, and PET-MAD relaxed them, and then, with every mass set to 25 u, melted the middle of the stack at 5000 K, held it at 3200 K for 4.5 ps, cooled it to 1400 K in 9 ps and then to 100 K, and relaxed it. r²SCAN at 500 eV (PAW, Γ point, dipole correction) then relaxed it for up to 12 steps, towards 0.12 eV/Å. Atoms tagged 0 stayed where the potentials put them, and those tagged 2 moved as one body. The undoped stacks' and crystalline oxides' values were calculated beforehand in the DFT code, with the same PAW files. A threshold shift is the vacuum step of a blank, which is the same stack with a layer of HfO₂, less this stack's.", "check_against_measurements": "This method missed its check: for six elements, differences between mean shifts were 0.32 V off, where 0.25 was allowed and predicting no change gives 0.44. That supports a large change's direction, and not its size. The other quantities are unchecked. No measured shift was compared for Sn. Measured with Ti alone, in other stacks: about +0.25 V for 1 nm of its oxide (Maeng et al., Applied Physics Letters 96, 082905, 2010).", "limits": "There is no silicon channel, gate metal or fixed charge, and the layer was put at the interface by hand. The potentials have no explicit long-range electrostatics. PET-MAD's energies favour large dipoles more than r²SCAN's do, so it probably exaggerates differences between layers. The slab's free faces can set its gap. The melt's height is fixed by an assumed volume for each oxide, which the added thickness mostly repeats.", "note": "This is one small glass. Its step scatters from glass to glass by 0.6 to 1.2 V, depending on the layer, so only the mean of many is a prediction. A state's shares are as the DFT code divides it among the atoms, and another division would give other shares.", "zero_of_the_shifts": "The blank only adds HfO₂ to HfO₂, which should shift nothing, yet its vacuum step lies 0.26 ± 0.05 V from that of the stack with no layer, for an unknown cause. So the zero of these shifts is unsure by about that much, and those from the blank were mostly more negative than the measured ones. This layer's mean shift is negative from the blank and positive from the stack with no layer, so the calculation doesn't show which way it moves a threshold.", "threshold_shift_of_all_cells_V": {"mean": -0.177, "standard_error": 0.064, "cells": 120, "mean_from_the_stack_with_no_layer": 0.059}, "r2SCAN": {"vacuum_step_hafnia_less_silica_eV": -0.514, "slab_gap_eV": 1.418, "highest_filled_state_shares": {"O": 0.94, "Si": 0.0, "Hf": 0.06, "Sn": 0.0, "Ti": 0.0}, "lowest_empty_state_shares": {"O": 0.56, "Si": 0.04, "Hf": 0.02, "Sn": 0.37, "Ti": 0.0}, "threshold_shift_V": -0.588, "largest_force_left_eV_per_angstrom": 0.608, "dopants": {"Sn": {"effective_coordination_number": 4.58, "oxygen_bond_angstrom": 2.015, "share_of_its_oxygens_on_Si": 0.45, "share_of_its_oxygens_on_Hf": 0.45}, "Ti": {"effective_coordination_number": 3.63, "oxygen_bond_angstrom": 1.823, "share_of_its_oxygens_on_Si": 0.17, "share_of_its_oxygens_on_Hf": 0.67}}, "Si_O_Si_bridges": 41, "oxygens_on_one_Si": 14, "O_O_bonds": 0}, "structure_from_the_learned_potentials": {"cell_angstrom": [10.5, 10.5, 29.0], "elements": "O Si O Si O O Si Si O Si O Si O O O O Si O O O O Si Si O O O Si O O O O O Si O O O O Si O O O O Si O O Si Si Si O O O Si O O Si O O O O O O Si Si O O O O O Si Si Si Si O O O O O Hf O Hf O Hf O O O O Hf O O O Hf O O O Hf Hf O O O O O Hf O O O Hf O O O O O Hf Hf Hf Hf Hf Hf O O Hf O O O O Hf Hf O Hf O O Hf O Hf O O O O Hf Hf Hf O O O O Sn O O O O O Ti Sn O O O O O O Sn O O Sn Sn Ti O O O Sn", "tags": "110001111000001110101000011001101010100010010100000011001001111111111100121211121111221212211211111221221222122112122122212212122222111122121211111111111111111111111111", "positions_angstrom": [[10.065, 4.066, 16.831], [6.961, 3.672, 10.82], [5.775, 4.204, 5.423], [0.482, 7.724, 6.066], [7.397, 4.171, 7.433], [2.914, 3.574, 9.788], [5.414, 8.882, 10.873], [2.05, 5.88, 13.404], [6.244, 1.113, 12.621], [7.151, 4.893, 5.986], [1.87, 5.605, 8.302], [2.647, 4.184, 8.312], [4.549, 8.046, 6.324], [10.038, 4.964, 7.298], [7.034, 2.634, 9.54], [6.965, 5.121, 10.114], [6.525, 6.548, 9.609], [0.224, 9.252, 5.522], [7.802, 7.53, 9.33], [6.677, 8.81, 7.437], [5.501, 8.946, 12.505], [1.114, 0.074, 5.974], [10.056, 5.0, 5.666], [2.691, 8.866, 8.227], [0.391, 0.531, 7.343], [3.07, 0.97, 9.223], [2.827, 2.083, 10.42], [0.072, 7.45, 7.642], [1.223, 1.496, 5.193], [10.351, 6.192, 9.862], [5.491, 8.839, 15.068], [8.544, 4.627, 5.162], [2.759, 9.884, 9.494], [0.797, 4.043, 5.186], [1.336, 1.912, 11.028], [3.434, 2.932, 5.477], [6.574, 9.69, 9.976], [5.918, 7.465, 6.955], [4.088, 4.281, 7.576], [10.306, 6.548, 5.184], [8.37, 1.181, 17.584], [8.363, 1.619, 7.528], [0.286, 5.98, 8.322], [8.097, 3.566, 11.965], [2.669, 10.062, 6.028], [7.744, 10.464, 16.73], [9.507, 0.617, 8.15], [7.537, 9.067, 8.783], [5.611, 6.534, 8.247], [2.092, 7.518, 6.014], [8.942, 9.605, 8.255], [4.738, 3.371, 6.38], [9.996, 0.264, 12.0], [9.827, 1.161, 9.615], [7.131, 2.637, 7.917], [1.788, 3.089, 7.44], [8.849, 6.253, 11.979], [5.706, 2.26, 7.15], [6.842, 6.506, 6.018], [10.419, 8.22, 11.905], [3.945, 9.356, 10.448], [5.055, 2.236, 12.518], [9.882, 9.401, 12.907], [5.559, 7.288, 10.668], [3.807, 1.697, 11.632], [2.617, 4.346, 13.652], [8.318, 9.192, 13.282], [1.296, 9.901, 10.202], [0.381, 0.655, 10.731], [10.302, 6.652, 11.446], [1.808, 2.898, 5.802], [3.081, 8.616, 6.662], [8.18, 3.952, 18.646], [1.977, 9.001, 23.834], [10.421, 8.838, 18.629], [5.478, 8.999, 23.83], [3.546, 5.67, 18.32], [0.318, 7.178, 19.786], [2.425, 4.311, 16.386], [3.728, 2.601, 23.396], [3.381, 2.924, 19.109], [10.44, 4.284, 18.931], [7.005, 0.592, 15.427], [5.175, 3.487, 16.647], [3.73, 4.071, 22.005], [7.23, 4.07, 22.014], [2.409, 6.528, 16.685], [1.986, 6.558, 23.778], [2.152, 7.833, 20.008], [0.227, 4.074, 22.017], [7.227, 2.597, 23.401], [1.048, 5.882, 12.134], [6.399, 5.52, 17.763], [8.977, 6.557, 23.785], [3.921, 1.161, 19.621], [3.932, 7.053, 19.627], [0.703, 6.257, 17.933], [5.51, 10.404, 20.264], [1.386, 5.148, 20.096], [1.981, 3.75, 23.826], [7.232, 1.344, 21.814], [7.379, 6.179, 19.504], [3.736, 6.599, 21.82], [0.22, 1.348, 21.819], [5.858, 7.734, 19.577], [5.48, 5.188, 22.302], [0.225, 9.319, 22.02], [7.231, 6.597, 21.823], [5.564, 3.478, 11.606], [3.726, 9.319, 22.013], [8.976, 3.748, 23.834], [8.015, 4.884, 16.726], [0.822, 3.808, 15.241], [3.729, 7.85, 23.407], [9.883, 7.749, 16.721], [0.227, 7.852, 23.414], [8.978, 5.189, 22.31], [2.035, 0.29, 20.058], [5.479, 1.305, 23.766], [7.228, 7.849, 23.41], [3.727, 1.344, 21.814], [9.259, 5.424, 20.214], [7.23, 9.316, 22.016], [5.479, 6.555, 23.78], [0.285, 0.313, 19.059], [0.226, 2.601, 23.404], [0.861, 0.498, 17.235], [5.479, 10.433, 22.297], [0.23, 6.6, 21.828], [8.976, 9.0, 23.838], [1.976, 10.436, 22.303], [5.475, 3.747, 23.827], [4.91, 4.06, 18.501], [6.666, 9.656, 17.677], [8.876, 9.393, 16.319], [4.15, 6.125, 15.428], [1.976, 1.309, 23.771], [8.976, 10.437, 22.304], [7.098, 9.299, 19.621], [1.981, 5.19, 22.304], [4.17, 0.335, 17.852], [8.974, 1.306, 23.777], [1.255, 8.158, 16.27], [5.474, 5.295, 20.188], [4.93, 7.268, 13.911], [8.705, 0.195, 20.051], [3.067, 10.119, 15.519], [10.109, 2.341, 19.356], [1.116, 1.853, 14.955], [7.572, 4.004, 14.904], [4.352, 9.542, 16.678], [4.065, 4.07, 15.16], [8.69, 6.497, 17.885], [8.794, 6.404, 15.41], [1.263, 6.03, 14.844], [0.314, 9.665, 14.196], [8.472, 7.904, 19.976], [4.681, 2.603, 14.021], [7.935, 2.067, 19.331], [3.72, 8.071, 17.547], [3.175, 7.013, 13.057], [8.259, 5.491, 13.651], [6.625, 10.056, 13.799], [1.303, 0.095, 15.507], [9.9, 4.134, 13.844], [5.948, 2.399, 19.353], [6.364, 6.083, 13.441], [8.601, 2.44, 13.689]]}, "structure_after_r2SCAN": {"cell_angstrom": [10.5, 10.5, 29.0], "elements": "O Si O Si O O Si Si O Si O Si O O O O Si O O O O Si Si O O O Si O O O O O Si O O O O Si O O O O Si O O Si Si Si O O O Si O O Si O O O O O O Si Si O O O O O Si Si Si Si O O O O O Hf O Hf O Hf O O O O Hf O O O Hf O O O Hf Hf O O O O O Hf O O O Hf O O O O O Hf Hf Hf Hf Hf Hf O O Hf O O O O Hf Hf O Hf O O Hf O Hf O O O O Hf Hf Hf O O O O Sn O O O O O Ti Sn O O O O O O Sn O O Sn Sn Ti O O O Sn", "tags": "110001111000001110101000011001101010100010010100000011001001111111111100121211121111221212211211111221221222122112122122212212122222111122121211111111111111111111111111", "positions_angstrom": [[10.14, 3.845, 16.731], [6.896, 3.702, 10.775], [5.775, 4.204, 5.423], [0.482, 7.724, 6.066], [7.397, 4.171, 7.433], [2.907, 3.531, 9.788], [5.373, 8.922, 10.807], [2.178, 5.661, 13.267], [6.565, 1.21, 12.633], [7.151, 4.893, 5.986], [1.87, 5.605, 8.302], [2.647, 4.184, 8.312], [4.549, 8.046, 6.324], [10.038, 4.964, 7.298], [7.038, 2.642, 9.545], [6.953, 5.158, 10.138], [6.503, 6.581, 9.612], [0.224, 9.252, 5.522], [7.793, 7.546, 9.362], [6.677, 8.81, 7.437], [5.449, 9.097, 12.428], [1.114, 0.074, 5.974], [10.056, 5.0, 5.666], [2.691, 8.866, 8.227], [0.391, 0.531, 7.343], [3.034, 0.96, 9.195], [2.84, 2.038, 10.413], [0.072, 7.45, 7.642], [1.223, 1.496, 5.193], [10.333, 6.134, 9.843], [5.738, 8.697, 14.965], [8.544, 4.627, 5.162], [2.717, 9.881, 9.47], [0.797, 4.043, 5.186], [1.384, 1.839, 11.104], [3.434, 2.932, 5.477], [6.556, 9.724, 9.948], [5.918, 7.465, 6.955], [4.088, 4.281, 7.576], [10.306, 6.548, 5.184], [8.414, 1.24, 17.338], [8.363, 1.619, 7.528], [0.286, 5.98, 8.322], [7.936, 3.547, 12.038], [2.669, 10.062, 6.028], [7.91, 10.462, 16.538], [9.507, 0.617, 8.15], [7.537, 9.067, 8.783], [5.611, 6.534, 8.247], [2.092, 7.518, 6.014], [8.942, 9.605, 8.255], [4.738, 3.371, 6.38], [9.945, 0.144, 11.943], [9.848, 1.206, 9.606], [7.131, 2.637, 7.917], [1.788, 3.089, 7.44], [9.007, 6.058, 11.982], [5.706, 2.26, 7.15], [6.842, 6.506, 6.018], [10.592, 8.062, 11.896], [3.894, 9.353, 10.425], [5.096, 2.159, 12.424], [10.002, 9.264, 12.83], [5.53, 7.328, 10.661], [3.894, 1.558, 11.561], [2.9, 4.192, 13.419], [8.431, 8.933, 13.144], [1.255, 9.885, 10.169], [0.372, 0.642, 10.724], [10.429, 6.509, 11.424], [1.808, 2.898, 5.802], [3.081, 8.616, 6.662], [8.271, 3.805, 18.562], [2.077, 8.842, 23.646], [10.519, 8.656, 18.449], [5.577, 8.84, 23.642], [3.622, 5.506, 18.155], [0.493, 7.023, 19.659], [2.45, 4.086, 16.261], [3.828, 2.442, 23.208], [3.418, 2.776, 18.953], [10.55, 4.114, 18.836], [7.548, 0.656, 14.991], [5.201, 3.23, 16.53], [3.83, 3.912, 21.817], [7.329, 3.911, 21.826], [2.469, 6.325, 16.564], [2.086, 6.399, 23.591], [2.289, 7.71, 19.812], [0.327, 3.915, 21.83], [7.326, 2.438, 23.213], [1.172, 5.648, 11.996], [6.464, 5.311, 17.6], [9.076, 6.398, 23.598], [3.984, 1.026, 19.486], [4.047, 6.872, 19.476], [0.755, 6.094, 17.777], [5.588, 10.258, 20.062], [1.515, 5.024, 19.929], [2.081, 3.591, 23.638], [7.331, 1.186, 21.627], [7.455, 6.07, 19.359], [3.835, 6.44, 21.632], [0.319, 1.189, 21.632], [5.928, 7.616, 19.258], [5.58, 5.029, 22.114], [0.325, 9.16, 21.832], [7.33, 6.438, 21.636], [5.49, 3.44, 11.526], [3.826, 9.16, 21.826], [9.075, 3.589, 23.646], [8.084, 4.703, 16.66], [0.842, 3.552, 15.163], [3.828, 7.691, 23.219], [9.995, 7.625, 16.665], [0.327, 7.694, 23.226], [9.077, 5.03, 22.122], [2.118, 0.128, 19.887], [5.578, 1.146, 23.578], [7.327, 7.69, 23.222], [3.826, 1.185, 21.626], [9.374, 5.323, 20.029], [7.329, 9.158, 21.828], [5.578, 6.396, 23.592], [0.396, 0.157, 18.9], [0.326, 2.442, 23.216], [0.974, 0.291, 17.066], [5.578, 10.274, 22.109], [0.329, 6.441, 21.64], [9.075, 8.841, 23.65], [2.076, 10.277, 22.115], [5.574, 3.588, 23.639], [4.956, 3.884, 18.375], [6.645, 9.775, 17.34], [8.91, 9.256, 16.217], [4.216, 5.925, 15.312], [2.075, 1.15, 23.583], [9.075, 10.278, 22.116], [7.134, 9.197, 19.348], [2.08, 5.031, 22.116], [4.08, 0.153, 17.711], [9.073, 1.147, 23.589], [1.334, 7.918, 16.033], [5.546, 5.182, 20.001], [4.907, 7.179, 13.884], [8.774, 0.046, 19.777], [3.273, 9.839, 15.3], [10.221, 2.165, 19.174], [1.472, 1.694, 14.846], [7.308, 3.915, 14.764], [4.471, 9.373, 16.603], [4.084, 3.853, 15.085], [8.737, 6.31, 17.688], [8.86, 6.144, 15.244], [1.284, 5.664, 14.651], [0.381, 9.611, 14.122], [8.473, 7.804, 19.717], [4.873, 2.404, 13.969], [8.008, 1.926, 19.213], [3.796, 7.878, 17.353], [3.175, 6.95, 13.008], [8.146, 5.401, 13.55], [6.79, 9.825, 13.655], [1.53, -0.05, 15.365], [9.688, 3.299, 13.926], [6.019, 2.25, 19.189], [6.374, 6.156, 13.185], [7.984, 2.373, 13.721]]}, "run_times": ["melt and quench of 2 cells with the learned potential PET-MAD, 64 runs (168 atoms): 2,033 to 5,583 s each on 4 vCPUs (AMD EPYC, Intel Xeon).", "r²SCAN relaxation, 127 runs (168 atoms): 109 to 1,089 s each on 16 vCPUs (AMD EPYC, Intel Xeon).", "HSE06 single point, 3 runs (168 atoms): 490 to 1,494 s each on 16 vCPUs (AMD EPYC, Intel Xeon)."]}